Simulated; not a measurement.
{"formula": "Nb3Zn3N", "space_group": "Fd-3m", "property": "vacancy", "of": {"defect": "N vacancy", "charge": 0}, "method": {"name": "r²SCAN supercell, relaxed in a fixed cell", "program": "dft", "known_error": "In 25 pure metals the vacancy's energy was 0.3 eV from the measured one on average and up to 1.1 eV off; no alloy or metallic compound was checked, and of magnetic compounds only two oxides, whose O vacancies were 0.3 and 0.9 eV too high."}, "notes": ["It is in a supercell of 56 atoms that repeats every 8.2 Å.", "In the compound the chemical potential of N is at most its element's, and wherever it is lower, the vacancy costs less by as much."], "values": {"formation_energy_with_its_atom_put_in_its_element_eV": 3.64, "the_same_with_no_atom_moved_eV": 3.76, "element_as": "N₂ molecules", "change_of_net_moment_muB": 0.0}, "structure": {"origin_choice": 2, "cell": {"a": 11.621}, "sites": [["Nb", "48f", 0.4431, 0.125, 0.125], ["Zn", "16c", 0, 0, 0], ["Zn", "32e", 0.2067, 0.2067, 0.2067], ["N", "16d", 0.5, 0.5, 0.5]], "relaxed_in": "r²SCAN", "starting_structure": "a calculated one from the Materials Project"}, "ground_state": {"method": "r²SCAN", "program": "dft", "energy_above_hull_meV_per_atom": 0, "magnetic_order": "none"}, "notes_on_the_results": {"notes": ["Relaxing moves the nearest atoms: 6 Nb by 0.04 Å inwards.", "A learned potential (PET-OMat) gave DFT its first guess, and found no other low minimum by pushing the atoms around this vacancy."]}, "run_times": {"this_property": ["The learned potential PET-OMat, relaxations of a supercell with a vacancy (55 atoms, 1 defect position): 31 s on 16 vCPUs (Intel Xeon).", "r²SCAN relaxation in a fixed cell, 2 runs (25 k-points, 4 steps): 23 s (55 atoms) and 30 s (56 atoms) on 16 vCPUs (AMD EPYC).", "r²SCAN single point, 5 runs: from 17 s (55 atoms, 25 k-points) to 2.3 min (28 atoms, 392 k-points) on 16 vCPUs, summing to 5.3 min.", "r²SCAN single point (28 atoms, 50 k-points): 18 s on 4 vCPUs (AMD EPYC).", "Together these used 1.8 vCPU-hours.", "Its runs, timed or not, include those on the perfect crystal, but not any shared ones behind its element's energy."]}}